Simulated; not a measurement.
{"formula": "SrBi2ZrO6", "space_group": "R3", "property": "band gap under pressure", "method": {"name": "r²SCAN, from cells of slightly less and more volume with the shape and atoms relaxed, at 0 K", "program": "dft", "known_error": "In our tests of r²SCAN on nine mostly stiff crystals without moments, the gap's dE/d ln V was on average 1.0 eV from the measured one and its dE/dP 7 meV per GPa, though a soft crystal's error per GPa can be many times that."}, "notes": ["The slopes leave out spin–orbit coupling, which can change them.", "The remaining notes are on the crystal's structure and ground state.", "With spin–orbit coupling a gap in r²SCAN is usually too narrow, so it needn't be nearer the real one than the gap without."], "caution": "Some of these results are doubtful; see the notes after them.", "structure": {"cell": {"a": 6.033, "c": 15.103}, "sites": [["Bi", "3a", 0, 0, 0], ["Bi", "3a", 0, 0, 0.4985], ["Sr", "3a", 0, 0, 0.7202], ["Zr", "3a", 0, 0, 0.2084], ["O", "9b", 0.0729, 0.4113, 0.7704], ["O", "9b", 0.0745, 0.7333, 0.264]], "relaxed_in": "r²SCAN", "starting_structure": "a guess, made by putting other elements into a known structure and scaling its cell"}, "values": {"gap_slope_with_pressure_meV_per_GPa": -7.1, "gap_slope_with_log_volume_eV": 0.39, "least_direct_gap_slope_with_log_volume_eV": 1.16, "hydrostatic_bulk_modulus_GPa": 55.9}, "ground_state": {"method": "r²SCAN", "program": "dft", "energy_above_hull_meV_per_atom": 92, "band_gap_eV": 3.54, "band_gap_with_spin_orbit_eV": 2.87, "magnetic_order": "none"}, "notes_on_the_results": {"notes": ["With 2% less and more volume (steps of 0.02 in ln V), and the shape and atoms relaxed, the pressure changes by +1.31 and −0.93 GPa, which is a bulk modulus of 55.9 GPa. Each 1% of volume changes a by 0.20% and c by 0.60%.", "The r²SCAN gap changes by −7 meV when squeezed and by +9 meV when stretched, so dE/d ln V is 0.39 eV and dE/dP is −7.1 meV per GPa.", "The least direct gap changes by −21 meV when squeezed and by +26 meV when stretched, so its dE/d ln V is 1.16 eV and its dE/dP is −20.8 meV per GPa.", "In this method a strain lowers the structure's energy, so it is mechanically unstable, and these results are for it with its symmetry kept.", "A slope of under 1 eV in the volume is within the method's error, so even its sign is unsure.", "The remaining notes are on the crystal's structure and ground state.", "The crystal's relaxation moved far from the starting structure.", "Without spin–orbit coupling, a wide gap in r²SCAN of an oxide of Bi is typically within about 10% of the measured edge of absorption."]}, "run_times": {"this_property": ["r²SCAN relaxation in a fixed cell, 5 runs (10 atoms, 6×6×6 k-mesh): from 12 s (4 steps) to 17 s (7 steps) on 16 vCPUs (AMD EPYC), summing to 72 s.", "r²SCAN single point with band energies, 3 runs (10 atoms, 4×4×4 k-mesh, bands at 46 k-points): 8 to 13 s each on 4 vCPUs (AMD EPYC), summing to 34 s.", "Together these used 21 vCPU-minutes."]}}